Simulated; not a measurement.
{"formula": "Cs3Y2PuTe6", "space_group": "C2/m", "property": "effective masses", "method": {"name": "r²SCAN+rVV10 without spin–orbit coupling or phonons, as the bare bands' conductivity masses, averaged over each edge's carriers at 300 K", "program": "The DFT code and BoltzTraP2 26.3.1", "known_error": "We have no test on magnets or on bands as narrow as its electrons', whose masses depend strongly on the functional, and whose real carriers often hop as small polarons."}, "notes": ["A carrier's mass is the harmonic mean over directions.", "The distance to the next band is the least at one k-point, among the states within 0.1 eV of the edge.", "A density-of-states mass is that of one band with both spins which would hold as many carriers.", "The moments are held in their order, which a real crystal may have lost at 300 K. Another order, even of nearly the same energy, can halve or double a heavy mass.", "Values are capped at 50 mₑ. A heavier mass is only rough, and the interpolation's noise can make it far too light.", "In reality an actinide's 5f bands are much changed by spin–orbit coupling and by correlation, which are left out, so the figures for any edge that is made of them are only a rough guide.", "Coordinates of k are in the reciprocal axes of the conventional cell.", "The remaining notes are on the crystal's structure and ground state.", "A partly filled 5f shell has several states in r²SCAN, and a calculation can end in one that is up to 0.1 eV per atom above the lowest, with another gap and another ranking of the magnetic orders.", "With moments on an open 5f shell, the gap in r²SCAN+rVV10 was typically one to two thirds of HSE06's in our tests, both without spin–orbit coupling, which may narrow them.", "r²SCAN+rVV10 can choose the wrong magnetic order, or give one to a crystal that really has none."], "caution": "Some of these results are doubtful; see the notes after them.", "values": {"electron_mass_mₑ": 13, "electron_masses_by_direction_mₑ": {"along b": 6.2, "at 6° from a": 20, "at 6° from the normal to the ab plane": "over 50"}, "electron_density_of_states_mass_mₑ": 11, "effective_density_of_conduction_states_at_300_K_per_cm3": 9.3e+20, "conduction_bottom_at": "zone-boundary point k = (0.5, 0.5, 0)", "distance_to_the_next_conduction_band_of_its_spin_eV": 0.0, "distance_to_the_conduction_bottom_of_the_other_spin_eV": 0.6, "hole_mass_mₑ": 0.58, "hole_masses_by_direction_mₑ": {"at 5° from a": 0.27, "along b": 0.87, "at 5° from the normal to the ab plane": 3.5}, "hole_density_of_states_mass_mₑ": 0.49, "effective_density_of_valence_states_at_300_K_per_cm3": 8.7e+18, "valence_top_at": "Γ", "distance_to_the_next_valence_band_of_its_spin_eV": 0.11, "distance_to_the_valence_top_of_the_other_spin_eV": 0.44}, "structure": {"cell": {"a": 7.891, "b": 13.606, "c": 9.22, "beta": 106.54}, "sites": [["Cs", "2a", 0, 0, 0], ["Cs", "4g", 0, 0.3347, 0], ["Y", "4h", 0, 0.1668, 0.5], ["Pu", "2d", 0, 0.5, 0.5], ["Te", "4i", 0.2251, 0, 0.6917], ["Te", "8j", 0.2335, 0.331, 0.6922]], "relaxed_in": "r²SCAN+rVV10", "starting_structure": "a calculated one from the Alexandria database"}, "ground_state": {"method": "r²SCAN+rVV10", "program": "dft", "energy_above_hull_meV_per_atom": 1, "magnetic_order": "ferromagnetic", "kind_of_order_is_decided_in_this_method": false}, "notes_on_the_results": {"notes": ["Electrons, whose edge lies at the zone-boundary point k = (0.5, 0.5, 0): 6.19 mₑ along b, 20.4 at 6° from a and 68 at 6° from the normal to the ab plane, with a harmonic mean of 13.3. Their density-of-states mass, that of one band with both spins which would hold as many carriers as all their valleys do, is 11.1 mₑ. At the edge's own wavevector, the next band of its spin lies 0.07 eV higher. Among the states within 0.1 eV of the edge, that vertical distance falls to zero. The other spin's edge lies about 0.60 eV higher.", "HSE06 puts the conduction bottom at zone-boundary point k = (0, 1, 0), so the electrons' masses may differ from these.", "The gap of these bands, 0.75 eV, is well under HSE06's, 1.73, so a light band's mass is probably too light.", "The remaining notes are on the crystal's structure and ground state.", "The ground state's moments on plutonium are the spins alone, without the orbital moments that spin–orbit coupling brings. The real moments on plutonium, and their order, may be quite different, or they may vanish.", "The magnetic order is undecided, since the lowest states are too close to rank with confidence.", "The gap depends on the order: in r²SCAN+rVV10 and on the same k-points, another state, with opposed spins and no net moment, has a gap that is 0.15 eV wider."]}, "run_times": {"this_property": ["r²SCAN+rVV10 single point with band energies, 7 runs (12 atoms, 96 k-points, spin-polarised): from 2.9 min (bands at 38 k-points) to 4.8 min (bands at 252 k-points) on 16 vCPUs, summing to 27 min.", "BoltzTraP2, band interpolation and Boltzmann transport (12 atoms, 9 bands, 739 irreducible k-points): 18 s on 4 vCPUs (AMD EPYC).", "Together these used 7.3 vCPU-hours."]}}